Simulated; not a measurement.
{"formula": "ScMnFe2C", "space_group": "P4/mmm", "property": "magnetic ground state among collinear orders", "method": {"name": "r²SCAN", "program": "dft", "known_error": "On metals of V to Ni other than oxides and halides in our tests, it told rightly whether a magnet has a net moment or is an antiferromagnet in 82 of 96, made strong magnets' net moments 14% too large on average, and gave moments to 13 of 22 that have no magnetic order. Its competing phases and elements may have used any of our builds. Put on one zero, their energies agreed within 0.13 meV per atom in nine of ten, but about one magnetic run in fifty ended in another state."}, "notes": ["The moments are spins alone, and a site's is that within a sphere whose radius is about 0.4 of its atom's shortest bond.", "Moments that are too large can reverse the polarisation's sign, as they do in iron.", "r²SCAN puts the magnetic metals Cr, Fe and Co too low in energy beside many of their compounds, so one that has been made can seem unstable, most of all where that element is among its competing phases.", "In our tests r²SCAN made most magnetic metals' net moments too large, a few by over half. A weak moment can be several times too large, and even a large one may not be real."], "caution": "Some of these results are doubtful; see the notes after them.", "structure": {"cell": {"a": 3.985, "c": 4.011}, "sites": [["Sc", "1a", 0, 0, 0], ["Mn", "1c", 0.5, 0.5, 0], ["Fe", "2e", 0, 0.5, 0.5], ["C", "1d", 0.5, 0.5, 0.5]], "relaxed_in": "r²SCAN", "starting_structure": "a calculated one from the Alexandria database"}, "values": {"magnetic_order": "ferrimagnetic", "kind_of_order_is_decided_in_this_method": true, "net_moment_μB_per_formula_unit": 7.29, "magnetisation_T": 1.33, "site_moments_μB": {"Sc": -0.57, "Mn": 2.88, "Fe": 2.5, "C": -0.11}, "spin_polarisation_at_fermi_level_percent": -8, "list_of_orders": [{"order": "parallel spins on Mn and Fe with Sc opposed", "energy_meV_per_magnetic_atom": 0}, {"order": "spins opposed in none of the Fe–Fe pairs at 2.82 Å, half of the Fe–Mn pairs at 2.83 Å and all of the Mn–Mn pairs at 4.01 Å", "energy_meV_per_magnetic_atom": 17.7}, {"order": "spins opposed in all of the Fe–Fe pairs at 2.82 Å, half of the Fe–Mn pairs at 2.83 Å and all of the Mn–Mn pairs at 4.01 Å", "energy_meV_per_magnetic_atom": 25}, {"order": "Fe opposed to Mn (spins opposed in none of the Fe–Fe pairs at 2.82 Å, all of the Fe–Mn pairs at 2.83 Å and none of the Mn–Mn pairs at 4.01 Å)", "energy_meV_per_magnetic_atom": 37}]}, "ground_state": {"method": "r²SCAN", "program": "dft", "energy_above_hull_meV_per_atom": 219}, "notes_on_the_results": {"notes": ["By their coarse meshes of k-points, the list's energies can be several meV off.", "The polarisation is averaged over about 0.1 eV, and is negative since it favours the minority spin.", "This is the lowest state found from 11 collinear starts. The list's distances and energies, per Mn or Fe atom, are from rougher runs with fewer k-points, on the structure relaxed from parallel spins. With the two compared states relaxed and with the full k-points, the best other state whose large spins aren't parallel lies 10.9 meV per Mn or Fe atom higher. The list leaves out further states, from +37 up.", "The best other state, which lay at +17.7 meV per Mn or Fe atom in the rougher runs, has relaxed into a structure that differs from the ground state's by a strain of up to 2.0%. A start with parallel spins that is relaxed from there reaches no clearly lower form."]}}